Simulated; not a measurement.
{"formula": "K2ZnGeF6", "space_group": "R-3", "property": "electric field gradients and quadrupole couplings", "method": {"name": "r²SCAN", "program": "dft", "known_error": "In our tests on 74 crystals, 83 quadrupole couplings of various elements lay typically 10% from the measured ones, and within 25% four times in five, though small ones can be far off."}, "notes": ["The gradients are for atoms at rest. Vzz is the tensor's principal value of largest size. A coupling is the size of eQVzz/h, for the isotope's tabulated quadrupole moment Q (Stone, IAEA, INDC(NDS)-0833, 2021).", "The remaining notes are on the crystal's structure and ground state.", "The gap of a halide in r²SCAN is typically 25 to 35% too narrow, by our tests."], "values": {"sites": {"K": {"Vzz_1e21_V_per_m2": 0.56, "asymmetry": 0.0, "isotope": "39K", "quadrupole_coupling_size_MHz": 0.812, "highest_NQR_line_MHz": 0.406}, "Zn": {"Vzz_1e21_V_per_m2": 0.26, "asymmetry": 0.0, "Vzz_axis": "along c", "isotope": "67Zn", "quadrupole_coupling_size_MHz": 0.759, "highest_NQR_line_MHz": 0.228}, "Ge": {"Vzz_1e21_V_per_m2": 0.33, "asymmetry": 0.0, "isotope": "73Ge", "quadrupole_coupling_size_MHz": 1.58, "highest_NQR_line_MHz": 0.264}, "F": {"Vzz_1e21_V_per_m2": 7.74, "asymmetry": 0.02}}}, "structure": {"cell": {"a": 5.976, "c": 14.422}, "sites": [["K", "6c", 0, 0, 0.249], ["Zn", "3a", 0, 0, 0], ["Ge", "3b", 0, 0, 0.5], ["F", "18f", 0.0158, 0.465, 0.7471]], "relaxed_in": "r²SCAN", "starting_structure": "a calculated one from the Alexandria database"}, "ground_state": {"method": "r²SCAN", "program": "dft", "energy_above_hull_meV_per_atom": 151, "magnetic_order": "none"}, "run_times": {"this_property": ["r²SCAN single point with electric field gradients (10 atoms, 7×7×7 k-mesh): 11 s on 4 vCPUs (Intel Xeon)."]}}